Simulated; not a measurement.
{"formula": "Li2AgPaS4", "space_group": "P2/m", "property": "band gap", "method": {"name": "HSE06, without phonons or spin–orbit coupling, but for the values that name the coupling", "program": "dft", "known_error": "In our three tests on gaps that end in an empty f level, HSE06 without spin–orbit coupling lay 0 to 1.1 eV above the measured optical gap."}, "notes": ["HSE06's band edges were sought on its k-mesh, at points where the ground state's bands lie at or near their edges, and where its own levels pointed to a narrower gap. So a place that symmetry doesn't fix is usually taken from those bands, and is only rough.", "The change that spin–orbit coupling makes to the gap is from HSE06 made self-consistent with it.", "Coordinates of k are in the reciprocal axes of the conventional cell.", "The remaining notes are on the crystal's structure and ground state.", "Few compounds of Pa have been made, so a missing competing phase is likelier than usual."], "values": {"band_gap_eV": 1.45, "gap_type": "indirect, but nearly direct", "valence_top_at": "zone-boundary point k = (0.5, 0.5, −0.5)", "conduction_bottom_at": "near k = (0.5, 0.25, −0.5)", "least_direct_gap_eV": 1.48, "least_direct_gap_at": "zone-boundary point k = (0.5, 0.5, −0.5)", "band_gap_with_spin_orbit_eV": 1.33, "gap_type_with_spin_orbit": "direct, or nearly so", "least_direct_gap_with_spin_orbit_eV": 1.33}, "structure": {"cell": {"a": 6.35, "b": 3.998, "c": 6.508, "beta": 107.31}, "sites": [["Li", "1a", 0, 0, 0], ["Li", "1e", 0.5, 0.5, 0], ["Ag", "1f", 0, 0.5, 0.5], ["Pa", "1g", 0.5, 0, 0.5], ["S", "2m", 0.2613, 0, 0.7556], ["S", "2n", 0.265, 0.5, 0.2529]], "relaxed_in": "r²SCAN", "starting_structure": "a calculated one from the Alexandria database"}, "ground_state": {"method": "r²SCAN", "program": "dft", "energy_above_hull_meV_per_atom": 30, "band_gap_eV": 0.59, "band_gap_with_spin_orbit_eV": 0.42, "magnetic_order": "none"}, "notes_on_the_results": {"notes": ["The coupling changes the ground state's gap by at most a third, and on average narrows its direct gaps by under a third of the least one, so the bands are taken not to be inverted by it."]}, "run_times": {"this_property": ["HSE06 single point with band energies, 2 runs (8 atoms, bands at 5 k-points): 36 s (80 k-points) and 99 s (96 k-points) on 16 vCPUs.", "HSE06+SOC single point with band energies (8 atoms, 80 k-points, bands at 1 k-point): 6.3 min on 16 vCPUs (Intel Xeon).", "Together these used 2.3 vCPU-hours."]}}